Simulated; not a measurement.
{"formula": "La3RhIn3Ge2", "space_group": "P-62m", "property": "orbital make-up of the electronic states", "method": {"name": "r²SCAN, with Löwdin's projections of the states", "program": "our DFT code", "known_error": "In our tests on 61 crystals, our DFT code and VASP agreed within 0.05 eV on a centre and 1 point on a share nine times in ten, but another choice of orbitals often changes a share by 10 to 60% of itself, and typically moves a centre by 0.1 eV, or by 0.3 for an early metal's d and 0.7 for a metal's p."}, "notes": ["Our DFT code projects the states on free atoms' orbitals, made orthogonal by Löwdin's method, and our own script averages over energy, so counts and shares are approximate.", "A shell's centre is the mean energy of the middle 80% of its filled states, over all its element's atoms, and its marks are the means around their 10% and 90% points. Its count includes its share of the bonds, so a formally empty shell has one too.", "Energies are from the Fermi level, and states are counted down to −12 eV, or −17 for La 5d, In 5s, In 5p, Ge 4s and Ge 4p. A shell may have gaps between its marks, so its centre is a mean and needn't be a level. Weight in a distant band can pull a mark far out, and the centre too.", "Densities of states are of both spins, and are converged to about 5%, except beside narrow peaks and in dips. Those at the Fermi level are averaged over about 0.1 eV, so beside a steep edge they take in its tail.", "The rest of the states lies in shells that aren't named, such as most elements' outer s, or in no orbital, as between the atoms. Most metals' empty p shells aren't projected on, so their neighbours' counts and shares take in part of that weight.", "The d shell of La is wide enough to take in part of the neighbours' states, so its weight in the filled states and at the Fermi level can be too high.", "The f shell of La is empty in the free atom, so its count is mixed in from other states, and its weight in the filled states and at the Fermi level depends much on the projection.", "These states are calculated without spin–orbit coupling, which would split In 5p."], "values": {"filled_shells": {"La 5d": {"electrons_per_atom": 2.2, "centre_eV": -2.37, "lower_mark_eV": -6.9, "upper_mark_eV": -0.4}, "La 4f": {"electrons_per_atom": 0.2, "centre_eV": -1.82, "lower_mark_eV": -4.4, "upper_mark_eV": -0.4}, "Rh 4d": {"electrons_per_atom": 8.3, "centre_eV": -2.46, "lower_mark_eV": -3.6, "upper_mark_eV": -1.5}, "In 5s": {"electrons_per_atom": 1.1, "centre_eV": -5.98, "lower_mark_eV": -8.5, "upper_mark_eV": -2.6}, "In 5p": {"electrons_per_atom": 1.9, "centre_eV": -2.92, "lower_mark_eV": -7.4, "upper_mark_eV": -0.7}, "Ge 4s": {"electrons_per_atom": 1.3, "centre_eV": -8.53, "lower_mark_eV": -9.3, "upper_mark_eV": -5.3}, "Ge 4p": {"electrons_per_atom": 2.8, "centre_eV": -2.36, "lower_mark_eV": -5.0, "upper_mark_eV": -1.2}}, "states_at_the_fermi_level_per_eV_per_atom": 0.34, "mean_states_per_eV_per_atom_in_ranges_from_the_fermi_level": {"−1.5 to 0 eV": 0.45, "−0.3 to 0 eV": 0.31, "0 to 0.3 eV": 0.52, "0 to 1.5 eV": 0.75}, "shares_at_the_fermi_level_percent": {"La 5d": 48, "In 5p": 17, "Rh 4d": 12, "Ge 4p": 6, "La 4f": 6, "In 5s": 5, "Ge 4s": 2, "the rest": 4}, "states_at_the_fermi_level_per_eV_per_atom_of_its_element": {"La 5d": 0.49, "La 4f": 0.058, "Rh 4d": 0.38, "In 5s": 0.056, "In 5p": 0.18, "Ge 4s": 0.036, "Ge 4p": 0.089}}, "structure": {"cell": {"a": 7.539, "c": 4.501}, "sites": [["La", "3f", 0.4048, 0, 0], ["Rh", "1a", 0, 0, 0], ["In", "3g", 0.7649, 0, 0.5], ["Ge", "2d", "1/3", "2/3", 0.5]], "relaxed_in": "r²SCAN", "starting_structure": "a calculated one from the Alexandria database"}, "ground_state": {"method": "r²SCAN", "program": "our DFT code", "energy_above_hull_meV_per_atom": 0, "magnetic_order": "none"}, "notes_on_the_results": {"notes": ["Within 1.5 eV of the Fermi level the density of states, per eV and atom and averaged over about 0.1 eV, is highest (1.41) at +1.30 eV. Within 1.5 eV of the Fermi level it is lowest (0.29) at −0.10 eV."]}, "run_times": {"this_property": ["Our DFT code, r²SCAN single point with density of states (9 atoms, 288 k-points, 1,500-point k-mesh for the density of states): 27 s on 16 vCPUs (AMD EPYC)."]}}